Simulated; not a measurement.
{"formula": "CuAlOTe", "space_group": "P4/nmm", "property": "electric field gradients and quadrupole couplings", "method": {"name": "r²SCAN", "program": "dft", "known_error": "In our tests on 74 crystals, none a known magnet or with a U, 83 quadrupole couplings lay typically 10% from the measured ones, but small ones can be far off, and in four salts with nearly degenerate d orbitals Fe's Mössbauer splittings were mostly 1.6 to 3 times too large."}, "notes": ["The gradients are for atoms at rest. Vzz is the tensor's principal value of largest size. A coupling is the size of eQVzz/h, for the isotope's tabulated quadrupole moment Q (Stone, IAEA, INDC(NDS)-0833, 2021).", "Spin–orbit coupling is left out, which can move the gradients at and beside Te. In our tests it moved some heavy elements' by next to nothing, and Bi's in Bi₂Se₃ by over half.", "The gradients are those of the magnetic state, whose order, uneven filling of the orbitals or slight distortion can give a site a gradient or an asymmetry that the structure's symmetry forbids. Where it makes a site's atoms differ, the largest is given. An NQR line leaves out the hyperfine field of that order, which would split it."], "caution": "Some of these results are doubtful; see the notes after them.", "values": {"sites": {"Cu": {"Vzz_1e21_V_per_m2": 0.82, "asymmetry": 0.0, "Vzz_axis": "along c", "isotope": "63Cu", "quadrupole_coupling_size_MHz": 4.36, "highest_NQR_line_MHz": 2.18}, "Al": {"Vzz_1e21_V_per_m2": 0.63, "asymmetry": 0.0, "isotope": "27Al", "quadrupole_coupling_size_MHz": 2.24, "highest_NQR_line_MHz": 0.672}, "O": {"Vzz_1e21_V_per_m2": -1.31, "asymmetry": 0.0, "isotope": "17O", "quadrupole_coupling_size_MHz": 0.811, "highest_NQR_line_MHz": 0.243}, "Te": {"Vzz_1e21_V_per_m2": 8.87, "asymmetry": 0.0}}}, "structure": {"origin_choice": 2, "cell": {"a": 3.589, "c": 9.859}, "sites": [["Cu", "2a", 0.75, 0.25, 0], ["Al", "2c", 0.25, 0.25, 0.4225], ["O", "2b", 0.75, 0.25, 0.5], ["Te", "2c", 0.25, 0.25, 0.8072]], "relaxed_in": "r²SCAN", "starting_structure": "a calculated one from the Open Quantum Materials Database"}, "ground_state": {"method": "r²SCAN", "program": "dft", "energy_above_hull_meV_per_atom": 461, "magnetic_order": "antiferromagnetic", "kind_of_order_is_decided_in_this_method": false}, "notes_on_the_results": {"notes": ["By Löwdin's projections, Cu's d orbitals hold 9.79 electrons, and dxy + dx²−y² − (dxz + dyz)/2 − dz² is +0.04, with z along the axis of Vzz. These counts move charge from anions to cations, so they compare only between sites with like neighbours, and to about 0.03 electron. A positive imbalance makes Vzz more positive, but uneven p orbitals, which aren't counted, often outweigh it.", "At Al, O and Te, a coarser mesh of k-points may change the gradient by up to a quarter, or by 0.04 × 10²¹ V/m² where it is small.", "The remaining notes are on the crystal's structure and ground state.", "The magnetic order is undecided, since the lowest states are too close to rank with confidence. Each spin is spread over several atoms or lies between them. The spin density's absolute value adds up to 0.52 μB per formula unit, and the moments within atomic spheres, without their signs, to 0.10. The state that counts as parallel spins has a net moment of 0.46 μB per formula unit. DFT often gives a metal weak moments that the real one lacks, so this one's may not be real."]}, "run_times": {"this_property": ["r²SCAN single point with electric field gradients, 2 runs (16 atoms, spin-polarised): 2.6 min (784 k-points) and 3.6 min (392 k-points) on 4 vCPUs (Intel Xeon).", "r²SCAN single point (16 atoms, 392 k-points, spin-polarised): 2.5 min on 4 vCPUs (Intel Xeon).", "Together these used 35 vCPU-minutes."]}}